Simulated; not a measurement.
{"formula": "Ag2PbP2O7", "space_group": "P-1", "property": "elastic stiffness", "method": {"name": "r²SCAN, from the stresses under strains of about 1% with the atoms relaxed, at 0 K", "program": "dft", "known_error": "In our tests of r²SCAN on semiconductors and insulators without moments, the bulk modulus was typically 6% from the measured one (167 crystals), and the shear modulus 4%, mostly too high (57)."}, "notes": ["The constants are the independent ones, in Voigt's notation, with x along a and y in the plane of a and b.", "The first three moduli are a polycrystal's, as Hill's means of Reuss's and Voigt's bounds, and they give the sound speeds and the Debye temperature. The hydrostatic bulk modulus is a single crystal's, in the limit of zero pressure. The minimum conductivity is Cahill's estimate of what vibrations alone would carry in the same solid fully disordered, at high temperature, and isn't the crystal's.", "An elastically stable crystal can still have unstable vibrations.", "The values leave out spin–orbit coupling.", "The remaining notes are on the crystal's structure and ground state.", "r²SCAN puts Cu's and Ag's filled d levels too high, so such a compound's gap is typically 0.8 to 1.5 eV too narrow, and can close."], "caution": "Some of these results are doubtful; see the notes after them.", "values": {"bulk_modulus_GPa": 36.1, "shear_modulus_GPa": 11.5, "young_modulus_GPa": 31.1, "poisson_ratio": 0.36, "elastically_stable": true, "elastic_constants_GPa": {"C11": 68.1, "C12": 24.2, "C13": 33.1, "C22": 88.9, "C23": 31.4, "C33": 56.7, "C44": 8.2, "C55": 11.1, "C66": 16.5, "C14": 9.4, "C15": 1.8, "C16": -3.1, "C24": 8.4, "C25": -6.2, "C26": -9.0, "C34": 8.9, "C35": 1.3, "C36": 8.5, "C45": 3.5, "C46": 5.2, "C56": 5.5}, "density_g_per_cm3": 5.93, "hydrostatic_bulk_modulus_GPa": 28.8, "bulk_modulus_bounds_GPa": [28.8, 43.5], "shear_modulus_bounds_GPa": [7.4, 15.5], "universal_anisotropy_index": 5.9, "bulk_over_shear_modulus": 3.15, "young_moduli_along_x_y_z_GPa": [36.1, 46.9, 25.9], "linear_compressibilities_along_x_y_z_per_TPa": [14.7, 12.5, 7.66], "longitudinal_sound_speed_km_per_s": 2.95, "transverse_sound_speed_km_per_s": 1.39, "mean_sound_speed_km_per_s": 1.57, "debye_temperature_K": 194, "minimum_lattice_thermal_conductivity_W_per_m_K": 0.55}, "structure": {"cell": {"a": 5.333, "b": 6.976, "c": 10.257, "alpha": 106.1, "beta": 91.84, "gamma": 112.56}, "sites": [["Ag", "2i", 0.0915, 0.2752, 0.0301], ["Ag", "2i", 0.3246, 0.5717, 0.8191], ["Pb", "2i", 0.1455, 0.1395, 0.3696], ["P", "2i", 0.2791, 0.6623, 0.3626], ["P", "2i", 0.5068, 0.8858, 0.1645], ["O", "2i", 0.0308, 0.7131, 0.3392], ["O", "2i", 0.2366, 0.431, 0.274], ["O", "2i", 0.1956, 0.0307, 0.8602], ["O", "2i", 0.3124, 0.6776, 0.0548], ["O", "2i", 0.3827, 0.7087, 0.5112], ["O", "2i", 0.3986, 0.0647, 0.1944], ["O", "2i", 0.473, 0.1743, 0.6944]], "relaxed_in": "r²SCAN", "starting_structure": "a measured one from the Crystallography Open Database"}, "ground_state": {"method": "r²SCAN", "program": "dft", "energy_above_hull_meV_per_atom": 4, "magnetic_order": "none"}, "notes_on_the_results": {"notes": ["The crystal is so anisotropic that its polycrystal's moduli are only a rough guide."]}, "run_times": {"this_property": ["r²SCAN relaxation in a fixed cell for the elastic constants, 13 runs (24 atoms, 80 k-points): from 97 s (4 steps) to 6.2 min (10 steps) on 4 vCPUs, summing to 40 min."]}}